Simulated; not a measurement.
{"formula": "Ta6NbPt", "space_group": "Amm2", "property": "electric field gradients and quadrupole couplings", "method": {"name": "r²SCAN", "program": "dft", "known_error": "These runs use's own PAW data, which differ from the ground state's."}, "notes": ["The gradients are for atoms at rest. Vzz is the tensor's principal value of largest size. A coupling is the size of eQVzz/h, for the isotope's tabulated quadrupole moment Q (Stone, IAEA, INDC(NDS)-0833, 2021). A site's number counts its element's sites in the structure's order.", "Spin–orbit coupling is left out, which can move the gradients at and beside Ta and Pt. In our tests it moved some heavy elements' by next to nothing, and Bi's in Bi₂Se₃ by over half.", "We haven't compared a gradient at Pt with measurement, so the known error doesn't cover it."], "caution": "Some of these results are doubtful; see the notes after them.", "values": {"sites": {"Ta1": {"Vzz_1e21_V_per_m2": 3.09, "asymmetry": 0.63, "isotope": "181Ta", "quadrupole_coupling_size_MHz": 237, "highest_NQR_line_MHz": 48.7}, "Ta2": {"Vzz_1e21_V_per_m2": 28.8, "asymmetry": 0.03, "isotope": "181Ta", "quadrupole_coupling_size_MHz": 2207, "highest_NQR_line_MHz": 473}, "Ta3": {"Vzz_1e21_V_per_m2": -16.8, "asymmetry": 0.32, "isotope": "181Ta", "quadrupole_coupling_size_MHz": 1287, "highest_NQR_line_MHz": 273}, "Ta4": {"Vzz_1e21_V_per_m2": 3.37, "asymmetry": 0.1, "isotope": "181Ta", "quadrupole_coupling_size_MHz": 258, "highest_NQR_line_MHz": 55.3}, "Nb": {"Vzz_1e21_V_per_m2": 1.19, "asymmetry": 0.49, "isotope": "93Nb", "quadrupole_coupling_size_MHz": 9.18, "highest_NQR_line_MHz": 1.5}, "Pt": {"Vzz_1e21_V_per_m2": -4.34, "asymmetry": 0.85, "Vzz_axis": "along b"}}}, "structure": {"cell": {"a": 4.632, "b": 9.209, "c": 6.556}, "sites": [["Ta", "2a", 0, 0, 0], ["Ta", "2b", 0.5, 0, 0.2491], ["Ta", "4d", 0, 0.2479, 0.2466], ["Ta", "4e", 0.5, 0.2483, 0.9974], ["Nb", "2a", 0, 0, 0.4933], ["Pt", "2b", 0.5, 0, 0.7476]], "relaxed_in": "r²SCAN", "starting_structure": "a calculated one from the Alexandria database"}, "ground_state": {"method": "r²SCAN", "program": "dft", "energy_above_hull_meV_per_atom": 65, "magnetic_order": "none"}, "notes_on_the_results": {"notes": ["By Löwdin's projections in the DFT code, Pt's d orbitals hold 8.72 electrons, and dxy + dx²−y² − (dxz + dyz)/2 − dz² is +0.01, with z along the axis of Vzz. These counts move charge from anions to cations, so they compare only between sites with like neighbours, and to about 0.03 electron. A positive imbalance makes Vzz more positive, but uneven p orbitals, which aren't counted, often outweigh it.", "The gradient at Pt is what is left of large parts that cancel.", "At Ta1, Ta2, Ta3, Ta4 and Nb, a coarser mesh of k-points may change the gradient by up to a quarter, or by 0.04 × 10²¹ V/m² where it is small.", "Where the asymmetry is near 1, Vzz's sign and axis say little."]}, "run_times": {"this_property": ["r²SCAN single point with electric field gradients (8 atoms, 2,808 k-points): 99 s on 4 vCPUs (AMD EPYC).", "r²SCAN single point with electric field gradients on a coarser k-mesh as a check (8 atoms, 1,408 k-points): 3.1 min on 4 vCPUs (Intel Xeon).", "r²SCAN single point (8 atoms, 648 k-points): 41 s on 4 vCPUs (AMD EPYC).", "Together these used 22 vCPU-minutes."]}}